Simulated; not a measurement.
{"formula": "Ag2VF6", "space_group": "P2_1/c", "property": "a calculation that gave no result", "of": {"calculation": "magnetocrystalline anisotropy", "settings": {"functional": "r2SCAN", "self-consistent": false}}, "method": {"name": "magnetocrystalline anisotropy, for the crystal as relaxed in r²SCAN+U (U = 1 eV on V)", "program": "dft"}, "notes": ["The remaining notes are on the crystal's structure and ground state.", "In our tests on five chlorides and bromides, the gap in r²SCAN with a U was up to 1.5 eV too narrow. We have tested no fluoride, whose gap may be several eV too narrow.", "r²SCAN+U can choose the wrong magnetic order, or give one to a crystal that really has none.", "A U can give moments to a compound with one d electron that really has none, as it does the metal SrVO₃, and VO₂, whose ions really pair."], "caution": "The crystal's structure or ground state is in some doubt; see the notes after the results.", "structure": {"cell": {"a": 6.113, "b": 7.126, "c": 7.291, "beta": 129.52}, "sites": [["Ag", "4e", 0.2976, 0.0721, 0.6233], ["V", "2a", 0, 0, 0], ["F", "4e", 0.1782, 0.7337, 0.6185], ["F", "4e", 0.1895, 0.0387, 0.8902], ["F", "4e", 0.3002, 0.1124, 0.2902]], "relaxed_in": "r²SCAN+U (U = 1 eV on V)", "starting_structure": "a calculated one from the Alexandria database"}, "ground_state": {"method": "r²SCAN+U", "program": "dft", "energy_above_hull_meV_per_atom": 7, "magnetic_order": "ferromagnetic", "kind_of_order_is_decided_in_this_method": false}, "notes_on_the_results": {"notes": ["The anisotropy is not settled, since second variation couldn't be solved, and self-consistent runs alone aren't made for an order of so low a symmetry. The finest k-mesh has 60 points, with a smearing of 0.05 eV.", "The remaining notes are on the crystal's structure and ground state.", "The crystal lies 7 meV per atom above another structure of this formula, one from our own calculations in space group P-1.", "The magnetic order is undecided, since the lowest states are too close to rank with confidence.", "The gap depends on the order: in r²SCAN+U and on the same k-points, another state, with opposed spins and no net moment, has a gap that is 0.08 eV wider."]}, "run_times": {"this_calculation": ["r²SCAN single point with force-theorem magnetic anisotropy, stopped by an error (18 atoms, 40 k-points, spin-polarised): 28 s on 16 vCPUs (AMD EPYC).", "r²SCAN single point, 2 runs (18 atoms, spin-polarised): 34 s (40 k-points) and 51 s (60 k-points) on 4 vCPUs (AMD EPYC).", "pymatgen, Ewald sums of magnetic dipoles: 1 s on 4 vCPUs (AMD EPYC).", "Together these used 13 vCPU-minutes."]}}